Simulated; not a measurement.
{"formula": "NaPd(SO4)2", "space_group": "C2/m", "property": "magnetic ordering temperature, exchange couplings and magnons", "method": {"name": "r²SCAN fit to collinear orders' energies, with a classical Monte Carlo", "program": "The DFT code and UppASD 6.0.2", "known_error": "On insulators in our tests, it came within a quarter of the measured ordering temperature for 8 of 17, and was mostly too high."}, "notes": ["These values belong to the calculated collinear order, which may well not be the real one, and another order would have others.", "The couplings are from the energies of collinear orders, with the relaxed crystal held. 10 runs were made, in cells of up to 24 atoms. The k-meshes have 60 to 72 points.", "They are fitted to E = −Σ J e·e over pairs of unit vectors, so a positive J favours parallel spins. There are 5 couplings, out to 8.8 Å, which take in those of longer bonds. The fit has no separate term for 3 bonds within that reach, the shortest at 8.28 Å, so their couplings are either missing or taken in by others. They have as many terms as there are energies, so nothing tests the fit.", "The model leaves out anisotropy, which can hold a collinear order against a small gain.", "The Curie–Weiss temperature is much rougher than an ordering temperature, and can have the wrong sign where couplings compete.", "A coupling's neighbours are the number of such pairs that an atom of its first site has, on average.", "With the same couplings, quantum spins S would have mean-field and Curie–Weiss temperatures (S + 1)/S times as large as these classical ones.", "The remaining notes are on the crystal's structure and ground state.", "r²SCAN can choose the wrong magnetic order, or give one to a crystal that really has none."], "caution": "Some of these results are doubtful; see the notes after them.", "structure": {"cell": {"a": 8.28, "b": 5.156, "c": 7.108, "beta": 91.53}, "sites": [["Na", "2a", 0, 0, 0], ["Pd", "2c", 0, 0, 0.5], ["S", "4i", 0.361, 0, 0.2842], ["O", "4i", 0.2659, 0, 0.4534], ["O", "4i", 0.274, 0, 0.106], ["O", "8j", 0.0285, 0.2635, 0.7129]], "relaxed_in": "r²SCAN", "starting_structure": "a calculated one from the Alexandria database"}, "values": {"neel_temperature_K": null, "mean_field_temperature_K": null, "curie_weiss_temperature_K": -35, "model_keeps_the_order": false, "magnon_bandwidth_meV": null, "mean_spins_with_what_they_induce_μB": {"Pd": 1.0}, "chief_couplings": [{"pair": "Pd–Pd", "distance_Å": 4.88, "neighbours": 4, "spins": "opposed", "J_meV": -1.71}, {"pair": "Pd–Pd", "distance_Å": 5.16, "neighbours": 2, "spins": "parallel", "J_meV": -1.11}, {"pair": "Pd–Pd", "distance_Å": 7.11, "neighbours": 2, "spins": "opposed", "J_meV": 0.0}, {"pair": "Pd–Pd", "distance_Å": 8.53, "neighbours": 4, "spins": "parallel", "J_meV": 0.0}, {"pair": "Pd–Pd", "distance_Å": 8.78, "neighbours": 4, "spins": "opposed", "J_meV": 0.0}]}, "ground_state": {"method": "r²SCAN", "program": "dft", "energy_above_hull_meV_per_atom": 2, "magnetic_order": "antiferromagnetic"}, "notes_on_the_results": {"notes": ["All of one atom's couplings add up to: Pd +4.62 meV. In such a sum each counts as positive where it favours this order. In the model, parallel spins lie 6.9 meV per spin above this order, with the structure held.", "Cooled in UppASD, the model ends in a spiral or canted state, 0.12 meV per spin below this order. That gain is 4.9% of the cooled state's energy. In that state the Pd–Pd pairs at 4.88 Å that are opposed in this order have a mean cosine of −0.77, and the Pd–Pd pairs at 5.16 Å that are parallel in this order have a mean cosine of +0.17.", "In a classical Monte Carlo (UppASD) the cooled state orders at 4.7 K, against 19 K in mean field. Since that state isn't the collinear order that was calculated, neither of its temperatures is given as a value. In one direction its order has next to no stiffness, since its layers or chains are hardly coupled or since couplings cancel, and a lone layer or chain of such spins never quite orders. So the Monte Carlo's figure is only an estimate: the temperature at which the order spreads across the finite sample that was simulated, or across one of its layers. Whether and where the real crystal orders would depend on its anisotropy and on quantum fluctuations, which are left out.", "The remaining notes are on the crystal's structure and ground state.", "Without a U, the gap in r²SCAN of a compound with moments on an open d shell can be several times too narrow."]}, "run_times": {"this_property": ["r²SCAN single point, 10 runs (24 atoms, spin-polarised): from 6 s to 24 s (both of those: 64 k-points) on 16 vCPUs, summing to 2.2 min.", "UppASD, classical Heisenberg Monte Carlo temperature scan with the model's ground state (2 spins and 16 couplings per cell, supercells of some thousands of spins): 58 s on 16 vCPUs (Intel Xeon).", "Together these used 51 vCPU-minutes."]}}